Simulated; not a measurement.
{"formula": "NaSc2F7", "space_group": "Cmmm", "property": "effective masses", "method": {"name": "r²SCAN without spin–orbit coupling or phonons, as the bare bands' conductivity masses, averaged over each edge's carriers at 300 K", "program": "The DFT code and BoltzTraP2 26.3.1"}, "notes": ["A carrier's mass is the harmonic mean over directions.", "The distance to the next band is the least at one k-point, among the states within 0.1 eV of the edge.", "Values are capped at 50 mₑ. A heavier mass is only rough, and the interpolation's noise can make it far too light.", "Coordinates of k are in the reciprocal axes of the conventional cell.", "The remaining notes are on the crystal's structure and ground state.", "The gap of a halide in r²SCAN is typically 25 to 35% too narrow, by our tests."], "caution": "Some of these results are doubtful; see the notes after them.", "structure": {"cell": {"a": 6.536, "b": 10.378, "c": 4.003}, "sites": [["Na", "2a", 0, 0, 0], ["Sc", "4j", 0, 0.3051, 0.5], ["F", "2c", 0.5, 0, 0.5], ["F", "4i", 0, 0.2916, 0], ["F", "8q", 0.1887, 0.141, 0.5]], "relaxed_in": "r²SCAN", "starting_structure": "a calculated one from the Open Quantum Materials Database"}, "values": {"electron_mass_mₑ": 3.0, "electron_masses_by_direction_mₑ": {"along c": 1.6, "along b": 3.7, "along a": 9.3}, "electron_density_of_states_mass_mₑ": 3.7, "effective_density_of_conduction_states_at_300_K_per_cm3": 1.8e+20, "conduction_bottom_at": "zone-boundary point k = (0, 1, 0)", "distance_to_the_next_conduction_band_eV": 0.1, "hole_mass_mₑ": 5.0, "hole_masses_by_direction_mₑ": {"along a": 1.8, "along b": 26, "along c": "over 50"}, "hole_density_of_states_mass_mₑ": 12, "effective_density_of_valence_states_at_300_K_per_cm3": 1.1e+21, "valence_top_at": "Γ", "distance_to_the_next_valence_band_eV": 0.02}, "ground_state": {"method": "r²SCAN", "program": "dft", "energy_above_hull_meV_per_atom": 40, "magnetic_order": "none"}, "notes_on_the_results": {"notes": ["Holes, whose edge lies at Γ: 1.79 mₑ along a, 26.1 along b and 300 along c, with a harmonic mean of 5.00. Their density-of-states mass, with all bands and valleys, is 12.4 mₑ. At the edge's own wavevector, the next band lies 0.13 eV lower. Among the states within 0.1 eV of the edge, that vertical distance falls to about 0.02 eV."], "on_the_method": {"known_error": "We have no test on bands as narrow as its electrons' and holes', whose masses depend strongly on the functional, and whose real carriers often hop as small polarons."}}, "run_times": {"this_property": ["r²SCAN single point with band energies (10 atoms, 72 k-points, bands at 74 k-points): 7 s on 4 vCPUs (Intel Xeon).", "r²SCAN single point with band energies, 4 runs (10 atoms, 72 k-points): from 5 s (bands at 285 k-points) to 8 s (bands at 320 k-points) on 16 vCPUs, summing to 25 s.", "BoltzTraP2, band interpolation and Boltzmann transport (10 atoms, 7 bands, 581 irreducible k-points): 9 s on 4 vCPUs (Intel Xeon).", "Together these used 7.7 vCPU-minutes."]}}